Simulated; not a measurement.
{"formula": "La2NiIr4Ge3", "space_group": "P-4m2", "property": "plasma frequency and Fermi velocity", "method": {"name": "r²SCAN", "program": "The DFT code and BoltzTraP2 26.3.1", "known_error": "In our tests on 28 metals, its plasma frequencies missed the measured ones by 13% in the median and were mostly too high, most of all in the magnets Fe and FeSn, at 1.7 and 2.6 times the measured."}, "notes": ["BoltzTraP2 interpolated the bands from 156 irreducible k-points. The sums over the Fermi surface are at 300 K, without spin–orbit coupling. The plasma frequency is Drude's, unscreened. All electrons are taken to have one mean free path λ, which isn't calculated. Correlations that make electrons heavier are left out.", "These are the figures of the magnetic order that is given, and can change much with that order.", "The remaining notes are on the crystal's structure and ground state.", "r²SCAN can give a metal moments that are too large, or that the real one lacks, and can choose the wrong order."], "caution": "The crystal's structure or ground state is in some doubt; see the notes after the results.", "structure": {"cell": {"a": 4.22, "c": 10.278}, "sites": [["La", "2g", 0, 0.5, 0.243], ["Ni", "1a", 0, 0, 0], ["Ir", "1c", 0.5, 0.5, 0.5], ["Ir", "1d", 0, 0, 0.5], ["Ir", "2g", 0, 0.5, 0.8706], ["Ge", "1b", 0.5, 0.5, 0], ["Ge", "2g", 0, 0.5, 0.6293]], "relaxed_in": "r²SCAN", "starting_structure": "a calculated one from the Alexandria database"}, "values": {"plasma_frequency_eV": 2.43, "rms_fermi_velocity_1e5_m_per_s": 2.86, "resistivity_times_mean_free_path_1e-16_ohm_m2": 26.0, "lowest_plasma_frequency_eV": 0.95, "highest_plasma_frequency_eV": 2.9, "resistivity_times_mean_free_path_along_best_axis_1e-16_ohm_m2": 18.5, "resistivity_times_mean_free_path_along_worst_axis_1e-16_ohm_m2": 137}, "ground_state": {"method": "r²SCAN", "program": "dft", "energy_above_hull_meV_per_atom": 28, "magnetic_order": "antiferromagnetic", "kind_of_order_is_decided_in_this_method": false}, "notes_on_the_results": {"notes": ["The plasma frequency is 2.90 eV in the ab plane and 0.95 along c, with a root mean square of 2.43. On their own k-mesh, these sums have 0.51 states per eV and atom at the Fermi level.", "The resistivity times λ is 18.5 × 10⁻¹⁶ Ω m² in the ab plane and 137 along c, with a harmonic mean of 26.0.", "The remaining notes are on the crystal's structure and ground state.", "The magnetic order is undecided, since the lowest states are too close to rank with confidence."]}, "run_times": {"this_property": ["r²SCAN single point with band energies, 5 runs (20 atoms, 288 k-points, spin-polarised): from 1.8 min (bands at 77 k-points) to 4.9 min (bands at 320 k-points) on 16 vCPUs (AMD EPYC), summing to 16 min.", "BoltzTraP2, band interpolation and Boltzmann transport, 3 runs (20 atoms, 26 bands): from 5 s (77 irreducible k-points) to 6 s (156 irreducible k-points) on 4 vCPUs (AMD EPYC), summing to 17 s.", "Together these used 4.2 vCPU-hours."]}}